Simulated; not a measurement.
{"formula": "KLu5Se8", "space_group": "C2/m", "property": "refractive index and optical absorption", "method": {"name": "r²SCAN+rVV10 by independent particles, moved to HSE06's gap, without excitons, local fields, phonons or spin–orbit coupling", "program": "dft", "known_error": "In our tests on 54 crystals with direct gaps over 1.2 eV, it missed the refractive index measured below the gap by 3% on average, while Abbe numbers were about a quarter too high, and absorption near the edge was often only half the measured."}, "notes": ["The onsets share the error of HSE06's gap. In our tests on 150 semiconductors to which it gave 1 to 4 eV, HSE06 missed the measured gap by 0.3 eV on average, and was up to about 1 eV too narrow in ionic ones.", "Coordinates of k are in the reciprocal axes of the conventional cell.", "The remaining notes are on the crystal's structure and ground state.", "The gap in r²SCAN+rVV10 is typically 20 to 30% too narrow, by our tests."], "caution": "Some of these results are doubtful; see the notes after them.", "values": {"refractive_index_at_long_wavelengths": 2.45, "electronic_permittivity": 6.0, "refractive_index_at_589_nm": 2.62, "refractive_index_at_589_nm_by_polarisation": {"at 11° from c": 2.55, "at 25° from a": 2.63, "along b": 2.69}, "birefringence_at_long_wavelengths": 0.094, "birefringence_at_589_nm": 0.136, "abbe_number": null, "onset_of_direct_absorption_at_1_per_μm_eV": 2.76, "onset_above_band_gap_eV": 0.41, "onset_of_direct_absorption_at_10_per_μm_eV": 3.44, "direct_absorption_at_589_nm_per_μm": 0, "efficiency_of_an_ideal_solar_cell_0.5_μm_thick_by_direct_absorption_percent": 6.0}, "structure": {"cell": {"a": 20.598, "b": 4.015, "c": 9.724, "beta": 104.5}, "sites": [["K", "2a", 0, 0, 0], ["Lu", "2d", 0, 0.5, 0.5], ["Lu", "4i", 0.1545, 0, 0.4525], ["Lu", "4i", 0.2032, 0, 0.8431], ["Se", "4i", 0.0776, 0, 0.6528], ["Se", "4i", 0.2692, 0, 0.3518], ["Se", "4i", 0.3336, 0, 0.0023], ["Se", "4i", 0.4206, 0, 0.6979]], "relaxed_in": "r²SCAN+rVV10", "starting_structure": "a calculated one from the Open Quantum Materials Database"}, "ground_state": {"method": "r²SCAN+rVV10", "program": "dft", "energy_above_hull_meV_per_atom": 28, "magnetic_order": "none"}, "notes_on_the_results": {"notes": ["Every transition is moved up by 0.46 eV, which makes the least direct gap 2.53 eV, as in HSE06. The band gap in HSE06 is 2.35 eV, and without phonons nothing is absorbed between the two.", "The transition across r²SCAN+rVV10's least direct gap, at the zone-boundary point k = (1, 0, 0), is forbidden or nearly so: its Kane energy 2|p|²/m is under 0.01 eV. The first transition at that point whose mean Kane energy is 1 eV or more lies 0.89 eV higher.", "Some polarisation reaches 1 per μm at 2.71 eV, and at 3.24 eV all of them do, a spread of 0.52 eV. The first polarisation lies along b and the last at 16° from a, 90° apart. In between, the strongest absorption falls back to 1.8 per μm, at 2.98 eV.", "Up to 10 eV, the mean ε₂, smoothed by 0.1 eV, has peaks of 8.0 at 4.3 eV and 8.0 at 7.3 eV.", "The mean index rises by 0.1692 from 656 to 486 nm, for an Abbe number of 9.6, which doesn't count, since the crystal absorbs at or near those wavelengths.", "Sunlight (AM1.5G) offers 8.1 mA/cm² above the band gap of 2.35 eV, of which a film 500 nm thick on a mirror, with no reflection at its front, absorbs 3.2 by direct transitions. With only the radiative loss of a perfect absorber with that gap, a film's efficiency would be 6.0%.", "Spin–orbit coupling, which is left out, narrows the least direct gap by 0.11 eV, and may move the onsets by as much."]}, "run_times": {"this_property": ["HSE06 single point with band energies (14 atoms, 36 k-points, bands at 4 k-points): 77 s on 16 vCPUs (Intel Xeon).", "r²SCAN+rVV10 single point with independent-particle optics (14 atoms, 60 k-points, 226 bands, k·p interpolation between the k-points): 2.8 min on 4 vCPUs (Intel Xeon).", "r²SCAN+rVV10 single point with independent-particle optics (14 atoms, 60 k-points, 1 k-point for the optics, 51 empty bands): 95 s on 4 vCPUs (Intel Xeon).", "Together these used 38 vCPU-minutes."]}}